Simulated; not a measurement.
{"material": "amorphous Ti₂₂Te₇₈ oxide", "nominal_atomic_percent": {"O": 66.67, "Te": 26.0, "Ti": 7.33}, "how_its_cells_were_made": "The learned potential PET-MAD-S 1.6 cooled 6 melts of about 100 atoms (starting temperature 2800 to 3200 K) at 62 to 70 K/ps, with its pressure corrected to DFT's, to 45% of their starting temperature, and then to 300 K in a few ps. VASP, in r²SCAN+rVV10 without spin, then relaxed each glass's atoms and volume at 0 K. Springs kept the hot anions from pairing. So fast a quench leaves more disorder than a real glass has, and the composition may really crystallise or unmix.", "cell": "Number 1 of 6. One cell's values scatter about the glass's.", "atoms_in_the_cell": {"O": 66, "Te": 26, "Ti": 7}, "structure": {"method": "A learned potential's quench, last relaxed in r²SCAN+rVV10 by our DFT code.", "cubic_cell_side_angstrom": 11.456, "positions_angstrom": {"O": [[5.13, 6.74, 11.28], [8.65, 3.1, 1.36], [9.37, 3.84, 6.12], [7.66, 9.17, 3.0], [4.54, 2.51, 0.45], [2.87, 7.45, 4.84], [11.45, 10.17, 5.23], [10.28, 0.89, 0.41], [4.04, 11.23, 4.48], [6.26, 4.83, 2.35], [0.88, 5.46, 2.32], [9.52, 6.25, 7.44], [4.94, 9.35, 10.56], [1.45, 10.26, 3.02], [3.24, 3.09, 7.41], [7.16, 9.93, 7.31], [9.27, 5.32, 2.71], [3.22, 6.86, 9.25], [0.36, 10.94, 10.17], [7.31, 4.42, 4.86], [3.86, 9.19, 2.74], [9.95, 1.04, 6.02], [9.0, 9.92, 4.98], [11.32, 2.9, 1.97], [4.58, 5.4, 7.41], [2.67, 7.63, 0.66], [3.05, 0.1, 7.78], [7.67, 6.93, 1.27], [0.28, 8.0, 10.3], [11.18, 5.65, 9.31], [1.99, 8.72, 7.17], [6.29, 1.93, 4.01], [8.32, 0.25, 1.7], [3.05, 11.14, 0.83], [1.72, 1.32, 5.86], [2.61, 1.43, 3.13], [10.72, 0.45, 3.14], [6.26, 7.25, 3.59], [10.43, 7.3, 1.43], [7.67, 9.18, 0.42], [10.48, 3.33, 10.48], [9.12, 7.71, 9.81], [7.61, 1.86, 10.47], [7.0, 6.17, 6.74], [11.11, 5.31, 4.88], [9.12, 5.54, 11.32], [6.84, 3.71, 8.02], [5.75, 0.68, 6.23], [4.13, 3.78, 3.39], [5.79, 0.12, 11.32], [11.45, 7.82, 3.83], [0.45, 3.38, 7.07], [0.53, 11.04, 7.44], [8.98, 2.38, 3.79], [5.17, 0.31, 2.37], [2.52, 9.49, 10.26], [6.7, 4.47, 11.36], [10.13, 1.18, 9.16], [4.64, 4.48, 9.74], [8.81, 7.13, 4.82], [1.57, 3.92, 11.45], [1.79, 3.71, 4.56], [2.03, 5.83, 6.94], [10.04, 9.6, 0.36], [4.02, 6.33, 2.58], [7.88, 1.08, 7.88]], "Te": [[10.98, 5.02, 11.14], [2.68, 7.7, 2.68], [6.42, 8.23, 1.82], [5.27, 5.4, 3.85], [6.32, 11.42, 7.88], [3.96, 10.98, 10.61], [10.98, 10.03, 3.35], [8.65, 10.89, 0.02], [7.87, 2.65, 5.27], [11.26, 3.44, 5.26], [2.11, 10.59, 6.43], [0.84, 9.47, 11.28], [1.77, 1.96, 7.66], [6.03, 1.59, 1.05], [6.24, 5.43, 8.4], [11.44, 1.43, 10.49], [10.55, 7.35, 8.66], [8.52, 2.53, 9.05], [5.89, 0.09, 4.27], [1.58, 3.71, 1.87], [4.9, 4.77, 0.2], [3.0, 5.08, 8.49], [1.39, 7.31, 5.97], [10.14, 10.81, 6.61], [3.27, 2.51, 4.57], [7.6, 8.6, 4.86]], "Ti": [[8.07, 4.78, 1.43], [9.14, 7.72, 0.3], [9.73, 1.76, 2.2], [3.76, 7.83, 10.67], [10.82, 6.28, 3.11], [3.12, 11.06, 2.72], [8.58, 5.66, 5.99]]}}, "density": {"method": "The volume that VASP's r²SCAN+rVV10 gave after the learned potential's quench.", "known_error": "It was 4% from the measured density (root mean square) in 45 oxide glasses and dense films.", "g_per_cm3": 5.2}, "thermal_conductivity": {"method": "Calculated by the harmonic theory of Allen and Feldman, in r²SCAN+rVV10 without spin, by our plane-wave PAW DFT code. That relaxed the cell's atoms again at its volume, to 0.003 eV/Å, and found its force constants by perturbation theory, at 500 eV and Γ. They were interpolated to 4×4×4 wavevectors, with the long-ranged forces of the Born charges. A mode's diffusivity sums its couplings to the others by the heat flux, and we gave that sum's delta function a Gaussian's standard deviation of 0.98 meV, which is four spacings of the lower half of the modes. The modes have Bose–Einstein statistics, and the structure is frozen at every temperature. Anharmonicity, the long free paths of sound waves, any electrons' heat and a film's interfaces are left out.", "known_error": "It usually reads low, and it failed its check on films. For about 55 bulk oxide glasses at room temperature, it gave a median 0.8 of the measured value, and 0.65 to 1.1 for eight in ten. About a quarter of those were measured as diffusivities, which we multiplied by our own heat capacities. For 19 oxide and nitride films the median was 0.8 too, but that range was 0.5 to 1.6, and it predicted the changes between one laboratory's films no better than assuming none. In–Zn and In–Ga–Zn oxides read 0.45 to 0.75, and no oxide of Hf or Zr could be checked. Other temperatures are nearly unchecked, and the cold values can be much lower still, as Si₃N₄'s was at 100 K.", "cautions": ["Some of these results are doubtful; see the notes after them."], "at_300_k_w_per_m_k": 0.596, "along_x_y_and_z_at_300_k_w_per_m_k": [0.535, 0.727, 0.527], "by_temperature_w_per_m_k": {"100 K": 0.332, "150 K": 0.434, "200 K": 0.506, "250 K": 0.558, "300 K": 0.596, "400 K": 0.645, "500 K": 0.673, "600 K": 0.689}, "notes_on_the_results": {"cautions": ["In this cell, some interpolated modes away from Γ are imaginary, and are left out."]}}, "dielectric_response": {"method": "Perturbation theory in r²SCAN+rVV10 by our DFT code, on a shifted 2×2×2 mesh, with the ions' part from the harmonic modes at Γ. One soft mode can dominate that part in a cell.", "known_error": "These weren't themselves checked against measurements. In 356 oxide cells both constants were a median 2% above those of a method in VASP, whose static constant erred by about 25% against measured oxides. That one was 1.6 to 1.8 times too high for five of nine films with much La or Zr, and only 0.4 to 0.6 of the four highest measured constants, those of Nb₂O₅, SrTa₂O₆, LaLuO₃ and a bismuth borate.", "electronic_dielectric_constant": 4.76, "static_dielectric_constant": 33.3, "mean_born_charges_e": {"O": -2.34, "Te": 4.5, "Ti": 5.34}}, "run_times": ["r²SCAN+rVV10 relaxation, perturbation theory with a field and Allen–Feldman sums in our DFT code (99 atoms): 771 s on 16 vCPUs (AMD EPYC)."]}